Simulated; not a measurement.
{"formula": "Co3S4", "space_group": "Fd-3m", "property": "relaxed structure and ground state", "method": {"name": "vdW-DF2", "program": "VASP 6.6.1", "in_general": "The crystal is relaxed with density functional theory in VASP, a plane-wave PAW code, using vdW-DF2, a nonlocal van der Waals functional, with spin. DFT starts from a learned potential's guess (PET-MAD or PET-OMat) where that lies near the starting structure, and from the starting structure too where the guess goes far. A few collinear magnetic orders are tried wherever a moment survives, and the relaxation keeps the starting symmetry unless such an order lowers it. All this is at 0 K, for perfectly ordered crystals, without zero-point energy, spin–orbit coupling or a Hubbard U. VASP gives the energies, forces and stresses, and our own optimiser moves the atoms and the cell, with the stress corrected for the finite cutoff.", "caveats": ["This functional's exchange is a GGA's, which makes a magnetic insulator's gap far too narrow, or closes it. In our test rev-vdW-DF2 gave NiCl₂ 1.0 eV, where HSE06 gave 4.2."]}, "notes": ["This functional's exchange is a GGA's, which makes a magnetic insulator's gap far too narrow, or closes it. In our test rev-vdW-DF2 gave NiCl₂ 1.0 eV, where HSE06 gave 4.2."], "caution": "Some of these results are doubtful; see the notes after them.", "structure": {"origin_choice": 2, "cell": {"a": 9.734}, "sites": [["Co", "8a", 0.125, 0.125, 0.125], ["Co", "16d", 0.5, 0.5, 0.5], ["S", "32e", 0.2605, 0.2605, 0.2605]], "relaxed_in": "vdW-DF2", "starting_structure": "a measured one from the Crystallography Open Database", "before_relaxation": {"space_group": "Fd-3m", "origin_choice": 2, "cell": {"a": 9.401}, "sites": [["Co", "8a", 0.125, 0.125, 0.125], ["Co", "16d", 0.5, 0.5, 0.5], ["S", "32e", 0.26, 0.26, 0.26]]}}, "values": {"volume_Å3_per_atom": 16.47, "density_g_per_cm3": 4.39, "formation_energy_eV_per_atom": -0.491, "band_gap_eV": 0.18, "least_direct_gap_eV": 0.27, "magnetic_order": "antiferromagnetic", "net_spin_moment_μB_per_formula_unit": 0.0, "largest_atomic_spin_moment_μB": 1.66}, "measured": ["Measured at an unlisted temperature: a = 9.401 Å (Lundqvist and Westgren, Zeitschrift für anorganische und allgemeine Chemie, 1938; COD 1011005). Cells that old were often given in kX units, and so may be 0.2% too short. The relaxed volume is 11.0% larger. In the measured cell, the relaxed fractional coordinates put every atom within 0.01 Å of its measured place."], "notes_on_the_results": {"notes": ["Relaxed Co₃S₄: space group Fd-3m, 14 atoms in the primitive cell, 16.47 Å³ per atom, 4.39 g/cm³", "Neighbours: Co1 has 4 S at 2.28 Å [CoS₄ tetrahedron]. Co2 has 6 S at 2.34 Å [CoS₆ octahedron, angles 85 to 95°]. S has 4 Co (1 at 2.28 and 3 at 2.34 Å). The shortest Co–Co distance is 3.44 Å.", "Formation energy: −0.491 eV per atom, from ferromagnetic hcp Co (space group P6_3/mmc) and orthorhombic S₈ (space group Fddd).", "Magnetism: undecided, since the states that were compared may fill their orbitals differently. The results here are for the one that ends lowest, which is antiferromagnetic, with no net moment. Spins are opposed in all of the Co1–Co1 pairs at 4.21 Å. The spins form alternating (100) layers, 2.4 Å apart. The moments within atomic spheres, whose radii are about 0.4 of each atom's shortest bond and so grow with it, are Co1 ±1.66 μB.", "This is the lowest state found from 24 collinear starts. On the structure relaxed from parallel spins, rougher runs with fewer k-points give the states these energies in meV per magnetic atom, by the share of Co1–Co1 pairs that are opposed: this order (all at 4.20 Å), −124; 3/4 at 4.20 Å, −68; half at 4.20 Å, −62; 1/4 at 4.20 Å, −30; parallel, 0. With each relaxed and with the full k-points, this state lies 137 meV per magnetic atom below parallel spins. The list leaves out the state without moments, which lies at +90. The atoms that count as magnetic here are 1/3 of the Co.", "The starting symmetry leaves electrons in a partly filled degenerate level, which this order's lower symmetry splits. Parallel spins weren't found with it split alike, so the difference between the two isn't a coupling of spins alone, and isn't counted as one.", "Band gap (vdW-DF2): 0.18 eV, indirect, from L to X. The least direct gap is 0.27 eV, at W."]}, "run_times": {"this_calculation": ["VASP, vdW-DF2 single point, 25 runs (14 atoms): from 64 s (3×3×3 k-mesh, spin-polarised, light settings) to 5.8 min (6×6×6 k-mesh, spin-polarised) on 16 vCPUs, summing to 75 min.", "VASP, vdW-DF2 single point, 4 runs (28 atoms, 64 k-points, spin-polarised, light settings): 3.7 to 14 min each on 32 vCPUs, summing to 31 min.", "The learned potential PET-OMat, finite-difference Hessian to precondition DFT's relaxation, 3 runs (14 atoms): 10 to 12 s each on 4 vCPUs (AMD EPYC), summing to 32 s.", "VASP, vdW-DF2 relaxation, 3 runs (14 atoms, spin-polarised, 4 steps): from 4.0 min (4×4×4 k-mesh) to 13 min (6×6×6 k-mesh) on 16 vCPUs, summing to 23 min.", "VASP, vdW-DF2 single point with band energies (14 atoms, 5×5×5 k-mesh, bands at 41 k-points, spin-polarised): 3.5 min on 16 vCPUs (AMD EPYC).", "Together these used 44 vCPU-hours."]}}